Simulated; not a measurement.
{"formula": "C17H13NO5", "space_group": "P-1", "property": "Bader charges", "method": {"name": "r²SCAN+rVV10, with Bader's analysis of the density", "program": "our DFT code", "known_error": "In our tests on over 100 crystals, our DFT code's and VASP's mean charges of an element differed by 0.01 e in the median, and by about 0.3 e at most, in perchlorates, where our DFT code's match a calculation with all the electrons."}, "notes": ["Sites are numbered by element in the order of the structure's list, and are given only where an element's atoms differ by 0.05 e or more.", "A Bader charge is not an oxidation state: in a salt it's usually smaller, and in an alloy it also counts how the atoms share the space.", "Our own script averages the atoms' charges, and gives any maximum of the density on a bond between two like atoms of a non-metal or metalloid to those atoms.", "The remaining notes are on the crystal's structure and ground state.", "In a crystal of molecules, the gap in r²SCAN+rVV10 was typically 35 to 45% narrower than by G₀W₀ in our tests."], "values": {"mean_charges_e": {"C": 0.3, "H": 0.16, "O": -1.19, "N": -1.25}, "charges_of_unlike_sites_e": {"C1": 0.61, "C2": 1.17, "C3": 0.44, "C4": 0.03, "C5": -0.01, "C6": -0.03, "C7": 0.04, "C8": 0.47, "C9": -0.03, "C10": 0.03, "C11": 0.43, "C12": -0.01, "C13": 1.54, "C14": -0.02, "C15": -0.04, "C16": 0.02, "C17": 0.48, "H1": 0.07, "H2": 0.65, "H3": 0.05, "H4": 0.15, "H5": 0.11, "H6": 0.09, "H7": 0.04, "H8": 0.03, "H9": 0.09, "H10": 0.03, "H11": 0.64, "H12": 0.01, "H13": 0.1, "O1": -1.22, "O2": -1.14, "O3": -1.16, "O4": -1.22, "O5": -1.19}, "mean_basin_volumes_Å3": {"C": 9.5, "H": 5.6, "O": 15.4, "N": 14.3}}, "structure": {"cell": {"a": 6.493, "b": 7.129, "c": 15.218, "alpha": 80.46, "beta": 78.42, "gamma": 74.09}, "sites": [["C", "2i", 0.0061, 0.0216, 0.2857], ["C", "2i", 0.008, 0.4674, 0.319], ["C", "2i", 0.0244, 0.6052, 0.1832], ["C", "2i", 0.0408, 0.3638, 0.4068], ["C", "2i", 0.0815, 0.6844, 0.0944], ["C", "2i", 0.0837, 0.2396, 0.957], ["C", "2i", 0.098, 0.7908, 0.4476], ["C", "2i", 0.1139, 0.1493, 0.573], ["C", "2i", 0.1298, 0.6842, 0.5323], ["C", "2i", 0.1626, 0.0357, 0.6524], ["C", "2i", 0.1926, 0.3914, 0.7827], ["C", "2i", 0.2209, 0.9601, 0.3034], ["C", "2i", 0.2575, 0.3064, 0.4294], ["C", "2i", 0.2652, 0.8469, 0.3828], ["C", "2i", 0.2996, 0.2408, 0.9207], ["C", "2i", 0.3601, 0.317, 0.8317], ["C", "2i", 0.4874, 0.7355, 0.8863], ["H", "2i", 0.0454, 0.1788, 0.0267], ["H", "2i", 0.1897, 0.815, 0.7918], ["H", "2i", 0.2483, 0.6847, 0.0664], ["H", "2i", 0.291, 0.6436, 0.5505], ["H", "2i", 0.3283, 0.9859, 0.6649], ["H", "2i", 0.3474, 0.0088, 0.2547], ["H", "2i", 0.348, 0.2512, 0.1152], ["H", "2i", 0.3706, 0.8544, 0.9198], ["H", "2i", 0.4292, 0.7996, 0.3978], ["H", "2i", 0.4238, 0.1794, 0.9629], ["H", "2i", 0.4454, 0.3422, 0.2365], ["H", "2i", 0.4691, 0.5947, 0.9242], ["H", "2i", 0.4741, 0.6797, 0.1972], ["O", "2i", 0.0297, 0.8614, 0.7906], ["O", "2i", 0.2031, 0.4775, 0.6955], ["O", "2i", 0.2812, 0.2009, 0.5134], ["O", "2i", 0.421, 0.3409, 0.3833], ["O", "2i", 0.4418, 0.7542, 0.7974], ["N", "2i", 0.1481, 0.5131, 0.2499]], "relaxed_in": "r²SCAN+rVV10", "starting_structure": "a measured one from the Crystallography Open Database"}, "ground_state": {"method": "r²SCAN+rVV10", "program": "our DFT code", "energy_above_hull_meV_per_atom": 230, "magnetic_order": "none"}, "run_times": {"this_property": ["Our DFT code, r²SCAN+rVV10 single point with Bader charges (72 atoms, 72 k-points): 67 s on 16 vCPUs (Intel Xeon)."]}}